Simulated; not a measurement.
{"formula": "Bi2NiMnO6", "space_group": "P2_1/c", "property": "Raman spectrum", "method": {"name": "harmonic modes at Γ, from force constants by displacements in r²SCAN+U, and Raman tensors by perturbation theory in PBEsol, with Placzek's formula for a powder's areas at 532 nm and 300 K, off resonance", "program": "The DFT code, with our own scripts for the modes, their symmetries and their areas", "known_error": "In our tests on 11 magnets with a gap, ten of them with a U, half of 62 measured Raman lines were met within 1.2%, and nine in ten within 3.8%."}, "notes": ["Strongest means of largest area. Widths aren't calculated, and a narrow line may stand taller.", "At third order the DFT code takes a magnet only in a GGA without a U, whose gap is usually far too narrow, and the response may then be several times too large. So the lines' areas, the permittivity and any longitudinal frequency are unsettled, and nothing that rests on them counts as a value.", "Only a few kinds of bond are examined in naming a mode's motion, so it may also stretch others.", "Scattering by magnons is left out.", "Wavevectors q are in the reciprocal axes of the conventional cell.", "The vibrations are calculated without spin–orbit coupling, which can shift them with such heavy atoms.", "The remaining notes are on the crystal's structure and ground state.", "In our tests on oxides, the gap in r²SCAN with a U missed measured ones by 0.5 eV on average, and was about as often too wide as too narrow.", "r²SCAN+U can choose the wrong magnetic order, or give one to a crystal that really has none."], "caution": "Some of these results are doubtful; see the notes after them.", "values": {"lines_allowed_by_symmetry": 24, "strongest_line_cm-1": null, "strongest_line_percent_of_area": null, "strongest_line_efficiency_1e-9_per_cm_per_sr": null, "total_efficiency_1e-9_per_cm_per_sr": null, "lines": [{"frequency_cm-1": 50, "symmetry": "Ag", "area_percent_of_strongest": null, "kinetic_energy_and_motion": "Bi 89%"}, {"frequency_cm-1": 70, "symmetry": "Bg", "area_percent_of_strongest": null, "kinetic_energy_and_motion": "Bi 99%"}, {"frequency_cm-1": 74, "symmetry": "Ag", "area_percent_of_strongest": null, "kinetic_energy_and_motion": "Bi 98%"}, {"frequency_cm-1": 92, "symmetry": "Ag", "area_percent_of_strongest": null, "kinetic_energy_and_motion": "Bi 91%"}, {"frequency_cm-1": 110, "symmetry": "Bg", "area_percent_of_strongest": null, "kinetic_energy_and_motion": "Bi 98%"}, {"frequency_cm-1": 140, "symmetry": "Bg", "area_percent_of_strongest": null, "kinetic_energy_and_motion": "Bi 95%"}, {"frequency_cm-1": 205, "symmetry": "Ag", "area_percent_of_strongest": null, "kinetic_energy_and_motion": "O 89%"}, {"frequency_cm-1": 208, "symmetry": "Bg", "area_percent_of_strongest": null, "kinetic_energy_and_motion": "O 100%"}, {"frequency_cm-1": 245, "symmetry": "Bg", "area_percent_of_strongest": null, "kinetic_energy_and_motion": "O 97%"}, {"frequency_cm-1": 254, "symmetry": "Ag", "area_percent_of_strongest": null, "kinetic_energy_and_motion": "O 92%"}, {"frequency_cm-1": 285, "symmetry": "Ag", "area_percent_of_strongest": null, "kinetic_energy_and_motion": "O 99%"}, {"frequency_cm-1": 301, "symmetry": "Bg", "area_percent_of_strongest": null, "kinetic_energy_and_motion": "O 97%"}, {"frequency_cm-1": 322, "symmetry": "Ag", "area_percent_of_strongest": null, "kinetic_energy_and_motion": "O 99%"}, {"frequency_cm-1": 356, "symmetry": "Bg", "area_percent_of_strongest": null, "kinetic_energy_and_motion": "O 99%"}, {"frequency_cm-1": 381, "symmetry": "Bg", "area_percent_of_strongest": null, "kinetic_energy_and_motion": "O 99%"}, {"frequency_cm-1": 387, "symmetry": "Ag", "area_percent_of_strongest": null, "kinetic_energy_and_motion": "O 100%"}, {"frequency_cm-1": 415, "symmetry": "Ag", "area_percent_of_strongest": null, "kinetic_energy_and_motion": "O 100%"}, {"frequency_cm-1": 466, "symmetry": "Bg", "area_percent_of_strongest": null, "kinetic_energy_and_motion": "O 100%; stretches Ni–O and Mn–O"}, {"frequency_cm-1": 467, "symmetry": "Ag", "area_percent_of_strongest": null, "kinetic_energy_and_motion": "O 100%; stretches Mn–O and Ni–O"}, {"frequency_cm-1": 486, "symmetry": "Ag", "area_percent_of_strongest": null, "kinetic_energy_and_motion": "O 100%; stretches Mn–O and Ni–O"}, {"frequency_cm-1": 489, "symmetry": "Bg", "area_percent_of_strongest": null, "kinetic_energy_and_motion": "O 100%"}, {"frequency_cm-1": 566, "symmetry": "Bg", "area_percent_of_strongest": null, "kinetic_energy_and_motion": "O 99%; stretches Ni–O and Mn–O"}, {"frequency_cm-1": 591, "symmetry": "Bg", "area_percent_of_strongest": null, "kinetic_energy_and_motion": "O 100%; stretches Mn–O and Ni–O"}, {"frequency_cm-1": 609, "symmetry": "Ag", "area_percent_of_strongest": null, "kinetic_energy_and_motion": "O 100%; stretches Mn–O and Ni–O"}], "optical_modes_by_where_symmetry_allows_them": {"Raman": "12Ag + 12Bg", "infrared": "17Au + 16Bu"}, "mean_electronic_permittivity_in_PBEsol": null}, "structure": {"cell": {"a": 5.359, "b": 5.624, "c": 9.371, "beta": 124.77}, "sites": [["Bi", "4e", 0.235, 0.0554, 0.7425], ["Ni", "2a", 0, 0, 0], ["Mn", "2d", 0.5, 0, 0.5], ["O", "4e", 0.1702, 0.1888, 0.4662], ["O", "4e", 0.2586, 0.7198, 0.4525], ["O", "4e", 0.3442, 0.0291, 0.2589]], "relaxed_in": "r²SCAN+U (U = 2.4 eV on Ni and 1.7 eV on Mn)", "starting_structure": "a calculated one from the Materials Project"}, "ground_state": {"method": "r²SCAN+U", "program": "dft", "energy_above_hull_meV_per_atom": 19, "magnetic_order": "ferromagnetic"}, "notes_on_the_results": {"notes": ["Its lines under 50 cm⁻¹ aren't counted among the strongest, in the shares or in the efficiencies. They lie close to the laser's own line, and their areas go nearly as the inverse square of an unsure frequency. As calculated, and in percent of the strongest line above 50 cm⁻¹, the area is 16 at 50 cm⁻¹.", "By the unsettled areas, the line of largest area above 50 cm⁻¹, at 609 cm⁻¹ and of symmetry Ag, has an efficiency of 24059 × 10⁻⁹ per cm and steradian, and 67% of the area of all the lines above 50 cm⁻¹. Together, they have 35901 × 10⁻⁹ per cm and steradian.", "In the vibration at 609 cm⁻¹, with the largest move of an atom taken as 0.1 Å, the first-order changes of length include +0.08 to +0.10 Å for Mn–O (1.92 to 1.93 Å long), −0.09 to −0.07 Å for Ni–O (2.05 to 2.09 Å long, and changing most at 2.05) and −0.03 to +0.01 Å for Bi–O (2.31 to 2.75 Å long, and changing most at 2.45).", "For the three strongest lines above 50 cm⁻¹ by the unsettled areas, the sites with at least 15% of the kinetic energy are: O3 (42%), O2 (29%) and O1 (28%) in the Ag line at 609 cm⁻¹; O3 (53%) and O1 (40%) in the Ag line at 486 cm⁻¹; O2 (47%) and O1 (46%) in the Bg line at 466 cm⁻¹. An element's sites are numbered in the structure's order.", "With a least direct gap of only 0.80 eV in PBEsol, the Raman strengths are rough, and in our test a gap of 1.2 eV gave ZnO the wrong strongest line. They grow fast as a gap narrows, so any error in the gap shows in them, and a laser of 2.33 eV that is near the real gap, or above it, gives other strengths, by resonance.", "Its harmonic spectrum, by frozen waves, has a mode of 50i cm⁻¹ at q = (1/2, 0, 0), so the crystal may distort at 0 K, and all of this is for the undistorted structure."]}, "run_times": {"this_property": ["r²SCAN+U finite-difference Γ-point phonons with their ground state, 2 runs (20 atoms, spin-polarised): 10 min (96 k-points) and 36 min (378 k-points) on 16 vCPUs (AMD EPYC).", "PBEsol single point (20 atoms, 36 k-points, spin-polarised): 8 s on 4 vCPUs (AMD EPYC).", "PBEsol single point (20 atoms, 168 k-points, spin-polarised): 17 s on 16 vCPUs (Intel Xeon).", "PBEsol DFPT Raman tensors and χ⁽²⁾ with their ground state (20 atoms, 60 k-points, 480-point k-mesh for the field's response in a reduced basis, spin-polarised): 75 min on 32 vCPUs (Intel Xeon).", "PBEsol single point with band energies, 2 runs (20 atoms, 168 k-points, spin-polarised): 13 s (bands at 5 k-points) and 25 s (bands at 165 k-points) on 16 vCPUs.", "Together these used 53 vCPU-hours."]}}